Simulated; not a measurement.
{"formula": "Sm6US12", "space_group": "R-3", "property": "relaxed structure and formation energy", "method": {"name": "r²SCAN+rVV10", "program": "Our DFT code, and our DFT code for spin–orbit coupling", "known_error": "On compounds of Pa to Cm in our tests, with or without rVV10, it missed over 50 measured formation enthalpies by 0.07 to 0.08 eV per atom and 147 volumes by 2.2% on average. Its competing phases and elements may have used any of our builds. Put on one zero, their energies agreed within 0.13 meV per atom in nine of ten, but about one magnetic run in fifty ended in another state."}, "notes": ["A learned potential took the relaxation's first steps, and DFT finished it. No distortion of lower symmetry was looked for, except any that an order of spins or orbitals brings, so the crystal may be unstable against one.", "The values with spin–orbit coupling rest on a further run, with no atom moved. All the others leave it out. With Pa to Cm we haven't tested the coupling's effect on the formation energy against measurement, and it can differ much between functionals and between programs.", "The hull is built from a list of measured and predicted phases of these elements, in the same method. Most of those were relaxed by a learned potential and then loosely by DFT, which in a few left the potential's cell as it was.", "A label such as S1 counts that element's sites, in the structure's order.", "Our list of phases has no other structure of this formula, so none was compared.", "Sm is calculated as trivalent, with its 4f electrons held in the core, so their moment and levels are left out. Its PAW file is pslibrary's, regenerated with an added f projector that was set by agreement with VASP.", "Uranium has no stable isotope, so this crystal is radioactive.", "With spin–orbit coupling a gap in r²SCAN+rVV10 is usually too narrow, so it needn't be nearer the real one than the gap without."], "caution": "Some of these results are doubtful; see the notes after them.", "values": {"formation_energy_eV_per_atom": -2.155, "energy_above_hull_meV_per_atom": 75, "band_gap_eV": 0.88, "gap_is_direct": false, "least_direct_gap_eV": 0.89, "density_g_per_cm3": 5.3, "volume_Å3_per_atom": 25.15, "magnetic_order_without_4f_moments": "none", "formation_energy_with_spin_orbit_eV_per_atom": -2.166, "band_gap_with_spin_orbit_eV": 0.74, "least_direct_gap_with_spin_orbit_eV": 0.76, "dimensions_of_bonding": 3, "is_polar": false, "nearest_neighbours_Å": {"U–S": 2.55, "Sm–S": 2.72}, "neighbours": {"Sm": "7 S at 2.72 to 3.19 Å", "U": "6 S at 2.55 Å [US₆ octahedron, angles 86 to 94°]", "S1": "4 Sm at 2.72 to 2.83 Å", "S2": "1 U at 2.55 Å and 3 Sm (1 at 2.85, 1 at 2.94 and 1 at 3.19 Å)"}, "lowest_mixture_of_other_formulas": [{"formula": "Sm2US5", "space_group": "Pnma", "share_of_atoms": 0.421, "formation_energy_eV_per_atom": -2.218, "structure_is_from": "the Materials Project"}, {"formula": "Sm10S19", "space_group": "P4_2/n", "share_of_atoms": 0.382, "formation_energy_eV_per_atom": -2.139, "structure_is_from": "the Materials Project"}, {"formula": "Sm2S3", "space_group": "Pnma", "share_of_atoms": 0.197, "formation_energy_eV_per_atom": -2.43, "structure_is_from": "the Materials Project"}], "energy_above_that_mixture_meV_per_atom": 75}, "structure": {"cell": {"a": 12.034, "c": 11.432}, "sites": [["Sm", "18f", 0.0448, 0.2674, 0.6339], ["U", "3a", 0, 0, 0], ["S", "18f", 0.0312, 0.2175, 0.3942], ["S", "18f", 0.0515, 0.1981, 0.8797]], "relaxed_in": "r²SCAN+rVV10", "before_relaxation": {"source": "a calculated one from the Alexandria database", "space_group": "R-3", "cell": {"a": 12.107, "c": 11.542}, "sites": [["Sm", "18f", 0.0451, 0.2672, 0.6339], ["U", "3a", 0, 0, 0], ["S", "18f", 0.0317, 0.2189, 0.3954], ["S", "18f", 0.0509, 0.1983, 0.8808]]}}, "notes_on_the_results": {"notes": ["Through its 7 S, Sm shares edges with 8 Sm and 1 U, and corners with 2 Sm and 1 U. Through its 6 S, U shares edges with 6 Sm, and corners with 6 Sm.", "The formation energy is relative to rhombohedral Sm (with weak antiferromagnetic 5d moments in r²SCAN+rVV10; another order or stacking of that metal may lie slightly lower), α-U and orthorhombic S₈.", "Formation energies here have false steps from one lanthanide to the next. The energy above the hull mostly cancels these steps. These calculations overstate the lanthanides' contraction. In our r²SCAN tests against measured cells, insulators' volumes were typically 2% too large with Pr or Nd and 1 to 2% too small with Dy to Tm, against 0.5% too large with Y, La or Lu. Sm's empty 4f level may really lie below the conduction band, and narrow the gap.", "No moments survive from a start with parallel spins.", "The band gap is indirect, from a point near k = (0.07, 0.33, 0.27) to the zone-boundary point k = (0, 1, 0.5). The least direct gap lies at a point near k = (0.07, 0.33, 0.27). Here k is in the reciprocal axes of the conventional cell.", "At its size, the gap in r²SCAN+rVV10 is typically 20 to 40% too narrow, by our tests, and can be under half the real one.", "The earlier builds can't add it with PAW files that hold 4f electrons in the core. The two runs' gaps are 0.76 eV with the coupling and 0.89 eV without it, and the gap that is given adds that change to the ground state's own."]}, "run_times": {"relaxation_and_ground_state": ["The learned potential PET-OMat, first guess at the structure, which DFT may not use (19 atoms): 8 s on 4 vCPUs (AMD EPYC).", "Our DFT code, r²SCAN+rVV10 single point, 3 runs (19 atoms): from 11 s (128 k-points) to 13 s (100 k-points) on 16 vCPUs (Intel Xeon), summing to 37 s.", "Our DFT code, r²SCAN+rVV10 relaxation (19 atoms, 54 k-points, 5 steps): 51 s on 16 vCPUs (Intel Xeon).", "Our DFT code, r²SCAN+rVV10 single point with band energies, 3 runs (19 atoms, 54 k-points): from 10 s (bands at 47 k-points) to 16 s (bands at 71 k-points) on 16 vCPUs (Intel Xeon), summing to 39 s.", "Our DFT code, r²SCAN+rVV10 single point with band energies (19 atoms, 28 k-points, bands at 9 k-points): 33 s on 4 vCPUs (Intel Xeon).", "Our DFT code, r²SCAN+rVV10+SOC single point with band energies (19 atoms, 28 k-points, bands at 9 k-points, with a search for the band edges over many further k-points): 2.5 min on 4 vCPUs (AMD EPYC).", "Together these used 47 vCPU-minutes."]}}